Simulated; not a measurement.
{"formula": "Ca4BiS2", "space_group": "Cmcm", "property": "effective masses", "method": {"name": "r²SCAN+rVV10 without spin–orbit coupling or phonons, as the bare bands' conductivity masses, averaged over each edge's carriers at 300 K", "program": "The DFT code and BoltzTraP2 26.3.1", "known_error": "We have no test on magnets, whose masses depend strongly on the functional."}, "notes": ["A carrier's mass is the harmonic mean over directions.", "The distance to the next band is the least at one k-point, among the states within 0.1 eV of the edge.", "Spin–orbit coupling on its heavy atoms can change the masses markedly.", "The moments are held in their order, which a real crystal may have lost at 300 K. Another order, even of nearly the same energy, can halve or double a heavy mass.", "The remaining notes are on the crystal's structure and ground state.", "Without spin–orbit coupling, the gap in r²SCAN+rVV10 of a compound of Pb, Bi or Po can be far wider than the real one, as it is in PbTe and Bi₂Te₃.", "r²SCAN+rVV10 can choose the wrong magnetic order, or give one to a crystal that really has none."], "caution": "The crystal's structure or ground state is in some doubt; see the notes after the results.", "values": {"electron_mass_mₑ": 0.46, "electron_masses_by_direction_mₑ": {"along a": 0.23, "along b": 0.75, "along c": 1.3}, "electron_density_of_states_mass_mₑ": 0.59, "effective_density_of_conduction_states_at_300_K_per_cm3": 1.1e+19, "distance_to_the_next_conduction_band_of_its_spin_eV": 0.13, "hole_mass_mₑ": 1.6, "hole_masses_by_direction_mₑ": {"along b": 1.1, "along c": 1.6, "along a": 3.1}, "hole_density_of_states_mass_mₑ": 2.5, "effective_density_of_valence_states_at_300_K_per_cm3": 1e+20, "distance_to_the_next_valence_band_of_its_spin_eV": 0.06}, "structure": {"cell": {"a": 4.236, "b": 13.326, "c": 13.654}, "sites": [["Ca", "4a", 0, 0, 0], ["Ca", "4c", 0, 0.4337, 0.25], ["Ca", "8f", 0, 0.2661, 0.6199], ["Bi", "4c", 0, 0.1096, 0.25], ["S", "8f", 0, 0.367, 0.0554]], "relaxed_in": "r²SCAN+rVV10", "starting_structure": "a calculated one from the Alexandria database"}, "ground_state": {"method": "r²SCAN+rVV10", "program": "dft", "energy_above_hull_meV_per_atom": 78, "magnetic_order": "antiferromagnetic"}, "notes_on_the_results": {"notes": ["The magnetic cell is twice as large as the crystal's primitive cell. That folds the bands, so the next band can be the same one, brought from another wavevector.", "The remaining notes are on the crystal's structure and ground state.", "The ground state's band edges weren't searched for again with spin–orbit coupling, so its gap with that may be too wide."]}, "run_times": {"this_property": ["r²SCAN+rVV10 single point with band energies, 7 runs (28 atoms, 120 k-points, spin-polarised): from 48 s (bands at 1 k-point) to 5.0 min (bands at 320 k-points) on 16 vCPUs (AMD EPYC), summing to 16 min.", "BoltzTraP2, band interpolation and Boltzmann transport (28 atoms, 20 bands, 518 irreducible k-points): 16 s on 4 vCPUs (AMD EPYC).", "Together these used 4.4 vCPU-hours."]}}